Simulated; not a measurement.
{"property": "XPS core-level shifts at a defect", "host": "silicon", "formula": "Si", "space_group": "Fd-3m", "defect": "Sb on a site of Si next to an interstitial Cl", "symbol": "Sb_Si–Cl_i(0)", "charge": 0, "series": ["Core-level shifts of Cl in silicon", "Core-level shifts of Sb in silicon", "Core-level shifts of the host's atoms around a guest on a site of Si next to an interstitial Cl in silicon"], "method": "Every value is calculated by DFT, and not measured, in the plane-wave PAW program VASP 6.6.1. The cell has 216 sites, on a lattice from r²SCAN in our DFT code, with one mean-value k-point, a cutoff of 320 eV and the PAW files Cl_GW, Sb_d_GW and Si_GW. The start is the lowest state of this charge in an earlier search of many sites, shapes and spins, in r²SCAN and HSE06. Its relaxation is in the meta-GGA r²SCAN, as a closed shell. That state's bonds, charges and core levels are used to choose at most three atoms, within 5.5 Å of the defect. On that structure, r²SCAN, the screened hybrid HSE06 and the GGA PBEsol give each one's binding energy as the difference of two total energies (ΔSCF), without and with a whole core hole. Its electron leaves the cell, the valence electrons relax, and the atoms and the other core electrons are held. The hole has no spin, and there is no spin–orbit coupling. Such an energy holds a constant of the PAW file, so only its shift is given, from a reference in the same supercell. Our own code aligns each cell with the perfect one by its far atoms' core levels, and takes out the potential of a charged defect's images, as Kumagai and Oba's point charges (Phys. Rev. B 89, 195205) in the crystal's calculated static permittivity. The warm-ups start from neutral atoms' density, which in a charged cell draws a harmless warning from VASP's mixer (BRMIX).", "definitions": "A positive shift is to a higher binding energy. It's that between two peaks of one sample, with one Fermi level, in the limit of few defects. A defect that moves the Fermi level also moves all the peaks together, which isn't counted. A charged defect's own potential is counted, with no screening by free carriers or by a nearby defect of the other sign. The initial-state part is from the Kohn–Sham core level in the ground state, and the screening part is the rest, which is negative where the electrons screen the hole better than at the reference. The final state is the one that an SCF with a closed shell reached, and there are no satellites, widths or intensities. Few atoms lie beside a dilute defect, so a shift doesn't show that its peak could be seen. A small v is a vacancy.", "lab_check": "This method missed its lab check, whose mark was a mean miss of 25%. On 36 shifts of a host's atom with one or two known bonds changed, r²SCAN's mean miss was 0.63 eV, or 56% of the measured shifts' mean size (59% in HSE06 and 52% in PBEsol). Of the 34 that were measured at 0.3 eV or more, it gave 33 the right sign and 1 almost no shift, but it gave the smaller shift of Si–H in silicon the wrong sign. All are lines of O, C, Si, Ge or As, so no metal's line was checked, and none was measured at a lone defect in a bulk crystal. They are of the same bond at a surface, at an interface or in a film, where its strain, screening and charge differ. Our shift was too large in 13 of the 14 where our defect was charged (mostly O–H), and too small in 15 of the 22 where it was neutral. On 6 shifts between two forms of a guest, mostly in heavily doped or implanted samples, r²SCAN's mean miss was 2.55 eV (89%), with every sign right. Most of that miss is from two shifts in SiO₂ between forms of opposite charge, which it made about 2.5 times too large.", "known_error": "In our tests in r²SCAN, a cell about twice as large moved 35 shifts at 16 charged defects by a mean 0.02 eV (1.5% of their mean size) and at most 0.08, and 12 shifts at 6 neutral ones by a mean 0.04 eV (6%) and at most 0.15, at a deep defect in silicon. A cutoff of 600 eV with harder PAW files for the light elements moved 20 shifts by a mean 0.01 eV (0.7%). Like atoms' core levels in the perfect cells differ by up to 0.04 eV, and mostly by under 0.01, so a shift of under 0.1 eV means little. Searching 61 defects again, with three times the random moves, found a lower state at 7 of their 183 stable charges (4%).", "notes": ["With one k-point, atoms that should be alike beside a deep defect in silicon can differ in their places and shifts, and the most shifted of them is the one given. ", "In our tests on a few gas molecules, the frozen core of this PAW file for Si made Si 2p shifts about 10% larger than all-electron ΔSCF's in PySCF with bonds to F or Cl, and about 20% with bonds to O."], "lines": [{"line": "Cl 2p", "atom": "Cl1", "which": "the defect's own Cl", "neighbours_in_r²SCAN": "1 Si at 2.08 Å and 1 Sb at 2.69 Å", "against": "the line of Cl_i(+1) in the same crystal", "shift_eV": {"r²SCAN": -1.47, "HSE06": -1.52, "PBEsol": -1.35}, "agreement_between_methods": "The three methods agree on the sign. They span 0.17 eV, or 12% of their mean size.", "parts_in_r²SCAN_eV": {"initial_state": -1.51, "screening": 0.04}, "alignment_and_images_included_in_r²SCAN_eV": -0.19, "reference_sites_in_r²SCAN": [{"neighbours": "2 Si at 2.14 Å"}]}, {"line": "Sb 3d", "atom": "Sb2", "which": "the defect's own Sb", "neighbours_in_r²SCAN": "6 Si at 2.53 to 3.04 Å and 1 Cl at 2.69 Å", "against": "the line of Sb_Si(+1) in the same crystal", "shift_eV": {"r²SCAN": -1.13, "HSE06": -1.19, "PBEsol": -1.0}, "agreement_between_methods": "The three methods agree on the sign. They span 0.19 eV, or 17% of their mean size.", "parts_in_r²SCAN_eV": {"initial_state": -0.91, "screening": -0.22}, "alignment_and_images_included_in_r²SCAN_eV": -0.17, "reference_sites_in_r²SCAN": [{"neighbours": "4 Si at 2.56 Å"}]}, {"line": "Si 2p", "atom": "Si3", "which": "the Si whose bonds the defect changes most, or one of several such, which is on or near a site of its own, 2.1 Å from the nearest part of the defect", "neighbours_in_r²SCAN": "1 Cl at 2.08 Å and 3 Si at 2.32 to 2.34 Å", "against": "the line of Si in the perfect crystal", "shift_eV": {"r²SCAN": 0.4, "HSE06": 0.43, "PBEsol": 0.34}, "agreement_between_methods": "The three methods agree on the sign. They span 0.09 eV, or 23% of their mean size.", "parts_in_r²SCAN_eV": {"initial_state": 0.42, "screening": -0.02}, "alignment_and_images_included_in_r²SCAN_eV": 0.07, "reference_sites_in_r²SCAN": [{"neighbours": "4 Si at 2.36 Å"}]}], "structure_in_r²SCAN": {"shape": "One Cl lies between the sites, with 1 Si at 2.08 Å and 1 Sb at 2.69 Å. One Sb lies between the sites, with 6 Si at 2.53 to 3.04 Å and 1 Cl at 2.69 Å. A 4-fold site of Si is empty, 1.33 Å from the Cl and 1.46 Å from the Sb. Those two atoms are 2.69 Å apart.", "largest_force_eV_per_Å": 0.02, "triplet_above_the_closed_shell_at_this_structure_and_k_point_eV": 0.73, "nearest_and_most_shifted_atoms": {"columns": "atom, x, y and z (Å from the defect's middle), and initial-state shift (eV; Cl 2p, Sb 3d and Si 2p) from its own site in the perfect crystal, or for one of the defect's own atoms from its reference", "rows": ["Cl1 -1.078 0.418 0.655 -1.51", "Sb2 0.968 -0.622 -0.753 -0.91", "Si3 -1.686 1.976 1.893 +0.42", "Si4 1.655 1.710 -1.450 +0.01", "Si5 1.681 -1.350 1.581 -0.02", "Si6 -1.363 -1.426 -1.542 -0.01", "Si7 2.958 0.222 -2.745 +0.02", "Si8 -2.811 0.274 3.034 +0.00", "Si9 2.976 -2.648 0.108 -0.01", "Si10 0.130 -2.695 -2.806 -0.05", "Si11 -2.749 3.090 0.144 +0.00", "Si12 4.225 -1.169 -1.282 +0.05", "Si13 1.500 -1.171 -4.019 +0.06", "Si14 1.503 -3.905 -1.285 +0.07", "Si15 -2.627 -2.528 0.100 +0.08", "Si16 -3.968 -1.117 1.485 +0.12", "Si17 -3.955 1.570 -1.223 +0.14", "Si18 -1.271 -1.110 4.185 +0.13", "Si19 -1.257 4.300 -1.235 +0.13", "Si20 -4.134 1.616 4.342 -0.15", "Si21 4.285 1.589 -4.076 -0.22", "Si22 4.295 -3.973 1.484 -0.21", "Si23 -1.274 -3.996 -4.106 -0.19"]}, "references": {"Cl_i(+1)": "One Cl lies between the sites, with 2 Si at 2.14 Å. Of the host's other atoms, these have drawn apart: Si–Si from 2.36 to 3.95 Å.", "Sb_Si(+1)": "One Sb lies on a 4-fold site of Si, with 4 Si at 2.56 Å."}, "primitive_cell_Å": ["0.0000 2.7221 -2.7221", "-2.7221 -2.7221 0.0000", "0.0000 2.7221 2.7221"], "supercell_matrix": [[-3, -6, -3], [-3, 0, 3], [-3, 0, -3]], "nearest_image_Å": 16.3}, "run_times": ["r²SCAN relaxation in VASP, with core levels and a triplet's single point, 3 runs (216 to 217 atoms): 933 to 1,460 s each on 16 vCPUs (AMD EPYC, Intel Xeon).", "r²SCAN relaxation of the perfect cell in VASP, with core levels and Bader charges (216 atoms): 466 s on 16 vCPUs (AMD EPYC).", "r²SCAN single point in VASP, and its Bader charges in critic2 (216 atoms): 447 s on 16 vCPUs (Intel Xeon).", "r²SCAN single points without a core hole and with each, in VASP, from a semilocal warm-up, 4 runs (216 to 217 atoms): 488 to 1,123 s each on 16 vCPUs (AMD EPYC, Intel Xeon).", "HSE06 single point without a core hole, in VASP, from a semilocal warm-up, 4 runs (216 to 217 atoms): 1,063 to 2,013 s each on 16 vCPUs (AMD EPYC, Intel Xeon).", "HSE06 single point with a core hole, in VASP, from a semilocal warm-up, 6 runs (216 to 217 atoms): 833 to 2,431 s each on 16 vCPUs (AMD EPYC, Intel Xeon).", "PBEsol single points without a core hole and with each, in VASP, from a semilocal warm-up, 4 runs (216 to 217 atoms): 297 to 1,074 s each on 16 vCPUs (AMD EPYC).", "PBEsol single point without a core hole, in VASP, from a semilocal warm-up (216 atoms): 156 s on 16 vCPUs (AMD EPYC)."]}